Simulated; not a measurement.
{"series": "Sc(Me-amd)* + H* → Sc* + HMe-amd* (HMe-amd is N,N'-dimethylacetamidine, C4H10N2) (Me-amd is N,N'-dimethylacetamidinate, C4H9N2), on the clean faces of conductors", "what_changes": "the face", "about": "These values are gathered from the members' own records, and the series may have further members that aren't given here. A pair of members is compared in the methods that have both. The methods disagree on it if two put it in opposite orders, each by more than any stated margin, and it's otherwise too close to tell if one is within that margin. Signs are counted likewise. A percentage is null where the mean size is within the margin. Agreement between methods doesn't show that they're right.", "quantities": [{"quantity": "the reaction's energy, in eV", "methods_and_checks": ["Plane-wave PAW DFT. rev-vdW-DF2 made the structures and vibrations, from starts that learned potentials proposed, and r²SCAN+rVV10, optB88-vdW and RPBE are single points on those structures. optB88-vdW is close kin to rev-vdW-DF2, so their agreement shows little, and RPBE has no dispersion, so it binds large fragments too weakly. A star marks what is adsorbed. Each fragment is alone in its cell on a clean face, where a film that grows is crowded and rough. Energies are electronic, with no zero-point energy unless they say so. Against 9 binding energies of H, O and small molecules on Ru, Rh and Ir, derived from measurements, the mean absolute error was 0.33 eV (29% of the mean size) in rev-vdW-DF2, 0.49 (43%) in r²SCAN+rVV10, 0.33 (29%) in optB88-vdW and 0.29 (25%) in RPBE. In rev-vdW-DF2, all of them were too strong. RPBE's error is mostly that of NH₃ and two alkanes, which it binds too weakly or not at all. In rev-vdW-DF2, 7 differences between them of over 0.2 eV (0.61 on average) were 25% off, and 100% had the right sign. So rev-vdW-DF2 missed our pass mark (0.2 eV and 25%, with differences under 50% off and 85% right in sign). Trends between faces are barely tested. No measured case had a halogen, a precursor or a large ligand, or was on Mo or a compound. In all 26 whole reactions that were checked against tabulated enthalpies (of metal halides, carbonyls and RuO₄), all four methods put the way from the gaseous precursor to the film too far uphill, by a mean 1.6 to 1.9 eV a molecule (47% to 57% of the mean size). Their spread doesn't show this error, and how it's shared among the steps is unknown."], "members": [{"member": "Al₃Sc(111)", "rev-vdW-DF2": 1.52, "r²SCAN+rVV10": 1.69, "optB88-vdW": 1.58, "RPBE": 2.1}, {"member": "ScSi(010)", "rev-vdW-DF2": 2.26, "r²SCAN+rVV10": 2.48, "optB88-vdW": 2.29, "RPBE": 2.06}], "agreement": {"margin": 0.05, "all methods but RPBE": {"on_each_member's_sign": {"agree": 2, "disagree": 0}, "on_each_pair's_order": {"agree": 1, "disagree": 0}}, "all methods": {"on_each_member's_sign": {"agree": 2, "disagree": 0}, "on_each_pair's_order": {"agree": 0, "disagree": 0, "too_close_to_tell": 1}}, "r²SCAN+rVV10 against rev-vdW-DF2": {"on_each_member's_sign": {"agree": 2, "disagree": 0}, "on_each_pair's_order": {"agree": 1, "disagree": 0}, "mean_difference": 0.195, "mean_absolute_difference_as_percent_of_the_mean_size": 10.3, "mean_absolute_difference_in_changes_between_members_as_percent_of_their_mean_size": 6.8}, "optB88-vdW against rev-vdW-DF2": {"on_each_member's_sign": {"agree": 2, "disagree": 0}, "on_each_pair's_order": {"agree": 1, "disagree": 0}, "mean_difference": 0.045, "mean_absolute_difference_as_percent_of_the_mean_size": 2.4, "mean_absolute_difference_in_changes_between_members_as_percent_of_their_mean_size": 4.1}, "RPBE against rev-vdW-DF2": {"on_each_member's_sign": {"agree": 2, "disagree": 0}, "on_each_pair's_order": {"agree": 0, "disagree": 0, "too_close_to_tell": 1}, "mean_difference": 0.19, "mean_absolute_difference_as_percent_of_the_mean_size": 20.6, "mean_absolute_difference_in_changes_between_members_as_percent_of_their_mean_size": 105.4}}}, {"quantity": "the barrier, as the rise from the reactants to the highest of them, the top and the products, in eV", "methods_and_checks": ["Plane-wave PAW DFT. rev-vdW-DF2 made the structures and vibrations, from starts that learned potentials proposed, and r²SCAN+rVV10, optB88-vdW and RPBE are single points on those structures. optB88-vdW is close kin to rev-vdW-DF2, so their agreement shows little, and RPBE has no dispersion, so it binds large fragments too weakly. A star marks what is adsorbed. Each fragment is alone in its cell on a clean face, where a film that grows is crowded and rough. Energies are electronic, with no zero-point energy unless they say so. Against 15 barriers of small molecules on Ru, Rh, Ir and NiAl, derived from measurements (three are those of functionals that match molecular beams, one of them RPBE), the mean absolute error was 0.41 eV (46% of the mean size) in rev-vdW-DF2, 0.50 (55%) in r²SCAN+rVV10, 0.35 (39%) in optB88-vdW and 0.16 (18%) in RPBE. On average rev-vdW-DF2 put the 7 from the gas 0.56 eV (77%) too low, the 5 splittings on the surface 0.29 eV (31%) too low and the 3 recombinations 0.28 eV (22%) too high. In rev-vdW-DF2, 29 differences between them of over 0.2 eV (0.87 on average) were 58% off, and 86% had the right sign. So rev-vdW-DF2 missed our pass mark (0.2 eV and 25%, with differences under 50% off and 85% right in sign). RPBE met it. Trends between faces are barely tested. No measured case had a halogen, a precursor or a large ligand, or was on Mo or a silicide. In all 26 whole reactions that were checked against tabulated enthalpies (of metal halides, carbonyls and RuO₄), all four methods put the way from the gaseous precursor to the film too far uphill, by a mean 1.6 to 1.9 eV a molecule (47% to 57% of the mean size). Their spread doesn't show this error, and how it's shared among the steps is unknown."], "members": [{"member": "Al₃Sc(111)", "rev-vdW-DF2": 2.35, "r²SCAN+rVV10": 2.63, "optB88-vdW": 2.4, "RPBE": 2.51}, {"member": "ScSi(010)", "rev-vdW-DF2": 2.68, "r²SCAN+rVV10": 2.88, "optB88-vdW": 2.77, "RPBE": 2.59}], "agreement": {"margin": 0.05, "all methods but RPBE": {"on_each_member's_sign": {"agree": 2, "disagree": 0}, "on_each_pair's_order": {"agree": 1, "disagree": 0}}, "all methods": {"on_each_member's_sign": {"agree": 2, "disagree": 0}, "on_each_pair's_order": {"agree": 1, "disagree": 0}}, "r²SCAN+rVV10 against rev-vdW-DF2": {"on_each_member's_sign": {"agree": 2, "disagree": 0}, "on_each_pair's_order": {"agree": 1, "disagree": 0}, "mean_difference": 0.24, "mean_absolute_difference_as_percent_of_the_mean_size": 9.5, "mean_absolute_difference_in_changes_between_members_as_percent_of_their_mean_size": 24.2}, "optB88-vdW against rev-vdW-DF2": {"on_each_member's_sign": {"agree": 2, "disagree": 0}, "on_each_pair's_order": {"agree": 1, "disagree": 0}, "mean_difference": 0.07, "mean_absolute_difference_as_percent_of_the_mean_size": 2.8, "mean_absolute_difference_in_changes_between_members_as_percent_of_their_mean_size": 12.1}, "RPBE against rev-vdW-DF2": {"on_each_member's_sign": {"agree": 2, "disagree": 0}, "on_each_pair's_order": {"agree": 1, "disagree": 0}, "mean_difference": 0.035, "mean_absolute_difference_as_percent_of_the_mean_size": 5.0, "mean_absolute_difference_in_changes_between_members_as_percent_of_their_mean_size": 75.8}}}]}